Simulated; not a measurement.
{"formula": "Rb2Ni3NpS6", "space_group": "Fmmm", "property": "relaxed structure and formation energy", "method": {"name": "r²SCAN", "program": "dft", "known_error": "On compounds of Pa to Cm in our tests, with or without rVV10, it missed over 50 measured formation enthalpies by 0.07 to 0.08 eV per atom and 147 volumes by 2.2% on average."}, "notes": ["A learned potential took the relaxation's first steps, and DFT finished it. No distortion of lower symmetry was looked for, except any that an order of spins or orbitals brings, so the crystal may be unstable against one.", "The values with spin–orbit coupling rest on a further run, with no atom moved and the spins started along c. All the others leave it out. With Pa to Cm we haven't tested the coupling's effect on the formation energy against measurement, and it can differ much between functionals and between programs.", "The hull is built from a list of measured and predicted phases of these elements, in the same method. Most of those were relaxed by a learned potential and then loosely by DFT, which in a few left the potential's cell as it was.", "In our tests the cohesive energies of 22 transition metals missed by 0.4 eV per atom on average, and a compound carries its elements' errors in proportion.", "In our tests the cohesive energies of Th to Cm missed by up to 1 eV per atom.", "A label such as Rb1 counts that element's sites, in the structure's order.", "The formation energy is relative to bcc Rb, ferromagnetic fcc Ni, α-Np and orthorhombic S₈.", "Our list of phases has no other structure of this formula, so none was compared.", "A partly filled 5f shell has several states in r²SCAN, and a calculation can end in one that is up to 0.1 eV per atom above the lowest, with another gap and another ranking of the magnetic orders.", "The moments on neptunium are the spins alone, without the orbital moment, which opposes the spin and is usually as large or larger. The real moments on neptunium, and their order, may be quite different, or they may vanish.", "Neptunium has no stable isotope, so this crystal is radioactive.", "r²SCAN can choose the wrong magnetic order, or give one to a crystal that really has none."], "caution": "Some of these results are doubtful; see the notes after them.", "values": {"formation_energy_eV_per_atom": -1.13, "energy_above_hull_meV_per_atom": 6, "cohesive_energy_eV_per_atom": 4.26, "band_gap_eV": 0.43, "gap_is_direct": false, "least_direct_gap_eV": 0.47, "density_g_per_cm3": 4.55, "volume_Å3_per_atom": 23.6, "magnetic_order": "ferromagnetic", "kind_of_order_is_decided_in_this_method": false, "net_moment_μB_per_formula_unit": 3.0, "formation_energy_with_spin_orbit_eV_per_atom": -1.128, "band_gap_with_spin_orbit_eV": 0.43, "dimensions_of_bonding": 3, "is_polar": false, "nearest_neighbours_Å": {"Ni–S": 2.2, "Np–S": 2.71, "Rb–S": 3.32}, "neighbours": {"Rb1": "8 S (4 at 3.32 and 4 at 3.33 Å)", "Rb2": "10 S (2 at 3.52, 4 at 3.57 and 4 at 3.69 Å)", "Ni1 and Ni2": "4 S at 2.20 to 2.21 Å [NiS₄ square, angles 85 to 94°]", "Np": "6 S (4 at 2.71 and 2 at 2.75 Å) [distorted NpS₆ trigonal prism]", "S1 and S2": "2 Ni at 2.20 to 2.21 Å (83 to 84° apart), 1 Np at 2.71 to 2.75 Å and 3 Rb at 3.32 to 3.69 Å"}, "shortest_distances_of_other_pairs_Å": {"Ni–Ni": 2.92, "Ni–Np": 3.27}, "lowest_mixture_of_other_formulas": [{"formula": "Rb2Ni3S4", "space_group": "Fmmm", "share_of_atoms": 0.5, "formation_energy_eV_per_atom": -0.878, "structure_is_from": "the Materials Project"}, {"formula": "Rb2Np3S6", "space_group": "C2/m", "share_of_atoms": 0.306, "formation_energy_eV_per_atom": -1.971, "structure_is_from": "Alexandria"}, {"formula": "Ni3S4", "space_group": "Fd-3m", "share_of_atoms": 0.194, "formation_energy_eV_per_atom": -0.484, "structure_is_from": "the Materials Project"}], "energy_above_that_mixture_meV_per_atom": 6}, "structure": {"cell": {"a": 9.477, "b": 14.446, "c": 16.547}, "sites": [["Rb", "8f", 0.25, 0.25, 0.25], ["Rb", "8h", 0, 0.2077, 0], ["Ni", "8g", 0.3133, 0, 0], ["Ni", "16n", 0.1562, 0, 0.1517], ["Np", "8i", 0, 0, 0.3317], ["S", "16m", 0, 0.1033, 0.1924], ["S", "32p", 0.2022, 0.104, 0.4033]], "relaxed_in": "r²SCAN", "before_relaxation": {"source": "a guess, made by putting other elements into another crystal's structure, and relaxing or resizing it with learned potentials", "space_group": "Fmmm", "cell": {"a": 9.456, "b": 14.607, "c": 16.385}, "sites": [["Rb", "8f", 0.25, 0.25, 0.25], ["Rb", "8h", 0, 0.2079, 0], ["Ni", "8g", 0.3104, 0, 0], ["Ni", "16n", 0.1549, 0, 0.1522], ["Np", "8i", 0, 0, 0.3326], ["S", "16m", 0, 0.1032, 0.1939], ["S", "32p", 0.2036, 0.1038, 0.4028]]}}, "notes_on_the_results": {"notes": ["Through its 4 S, each Ni shares edges with 2 Ni and 2 Np. Through its 6 S, Np shares edges with 6 Ni. That count leaves out Rb.", "The relaxed crystal is itself among the listed phases, one built by analogy with a form of Rb₂Pd₃US₆.", "The magnetic order is undecided, since an order that lay near or below parallel spins in rougher runs has no final run on this structure.", "A distortion to a lower symmetry shifts atoms by up to 0.04 Å, which is averaged out in the structure that is given.", "The band gap is indirect, from the zone-boundary point k = (0, 1, 1) to a point near k = (0.39, 0.06, 0.46). Both edges of the gap belong to the majority spin. The least direct gap within one spin lies at a point near k = (0, 1, 0.8). r²SCAN puts the filled 5f levels of neptunium too high and the empty ones too low, so the real gap may be much wider than r²SCAN's. Here k is in the reciprocal axes of the conventional cell.", "Spin–orbit coupling changes the gap by at most a third, and on average narrows the direct gaps by under a third of the least one, so the bands are taken not to be inverted by it."]}, "run_times": {"relaxation_and_ground_state": ["The learned potential PET-OMat, first guess at the structure, which DFT may not use (24 atoms): 12 s on 4 vCPUs (AMD EPYC).", "r²SCAN single point, 4 runs (24 atoms, 3×3×3 k-mesh): from 97 s to 3.4 min (both of those: spin-polarised, light settings) on 4 vCPUs (Intel Xeon), summing to 9.2 min.", "r²SCAN single point, 18 runs (spin-polarised): from 28 s (24 atoms, 32 k-points, light settings) to 9.1 min (48 atoms, 40 k-points) on 16 vCPUs, summing to 47 min.", "r²SCAN relaxation, 4 runs (spin-polarised): from 5.1 min (24 atoms, 32 k-points, 7 steps) to 12 min (48 atoms, 18 k-points, 7 steps) on 16 vCPUs (Intel Xeon), summing to 28 min.", "r²SCAN relaxation (48 atoms, 18 k-points, spin-polarised, 8 steps): 40 min on 32 vCPUs (Intel Xeon).", "r²SCAN relaxation, with its SCF unconverged (48 atoms, 18 k-points, spin-polarised): 4.2 min on 16 vCPUs (AMD EPYC).", "r²SCAN single point with band energies, 3 runs (24 atoms, spin-polarised): from 1.7 min (3×3×3 k-mesh, bands at 19 k-points) to 5.7 min (80 k-points, bands at 92 k-points) on 16 vCPUs (Intel Xeon), summing to 12 min.", "r²SCAN+SOC single point with band energies, 2 runs (24 atoms, 3×3×3 k-mesh): 17 min (bands at 19 k-points) and 2.1 h (with a search for the band edges over many further k-points) on 16 vCPUs (Intel Xeon).", "Together these used 84 vCPU-hours."]}}